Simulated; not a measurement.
{"formula": "K3InBr4", "space_group": "I4/mmm", "property": "effective masses", "method": {"name": "r²SCAN+rVV10 without spin–orbit coupling or phonons, as the bare bands' conductivity masses, averaged over each edge's carriers at 300 K", "program": "The DFT code and BoltzTraP2 26.3.1", "known_error": "In our tests against HSE06 with spin–orbit coupling, r²SCAN's mean masses were 8% off for the electrons of 12 semiconductors and 13% off for the holes of nine, which were mostly too light."}, "notes": ["A carrier's mass is the harmonic mean over directions.", "The distance to the next band is the least at one k-point, among the states within 0.1 eV of the edge.", "Spin–orbit coupling on its heavy atoms can change the masses markedly.", "Coordinates of k are in the reciprocal axes of the conventional cell.", "The remaining notes are on the crystal's structure and ground state.", "The gap of a halide in r²SCAN+rVV10 is typically 25 to 35% too narrow, by our tests."], "structure": {"cell": {"a": 6.537, "c": 13.107}, "sites": [["K", "2a", 0, 0, 0], ["K", "4d", 0, 0.5, 0.25], ["In", "2b", 0, 0, 0.5], ["Br", "4c", 0, 0.5, 0], ["Br", "4e", 0, 0, 0.248]], "relaxed_in": "r²SCAN+rVV10", "starting_structure": "a calculated one from the Alexandria database"}, "values": {"electron_mass_mₑ": 0.48, "electron_masses_by_direction_mₑ": {"in the ab plane": 0.34, "along c": 2.3}, "electron_density_of_states_mass_mₑ": 0.93, "effective_density_of_conduction_states_at_300_K_per_cm3": 2.2e+19, "conduction_bottom_at": "zone-boundary point k = (0.5, 0.5, 0)", "distance_to_the_next_conduction_band_eV": 0.02, "hole_mass_mₑ": 0.43, "hole_masses_by_direction_mₑ": {"in the ab plane": 0.29, "along c": 36}, "hole_density_of_states_mass_mₑ": 1.2, "effective_density_of_valence_states_at_300_K_per_cm3": 3.4e+19, "valence_top_at": "zone-boundary point k = (0.5, 0.5, 0.5)", "distance_to_the_next_valence_band_eV": 2.4}, "ground_state": {"method": "r²SCAN+rVV10", "program": "dft", "energy_above_hull_meV_per_atom": 17, "magnetic_order": "none"}, "run_times": {"this_property": ["r²SCAN+rVV10 single point with band energies (8 atoms, 32 k-points, bands at 27 k-points): 7 s on 4 vCPUs (AMD EPYC).", "r²SCAN+rVV10 single point with band energies, 5 runs (8 atoms, 32 k-points): from 9 s (bands at 86 k-points) to 13 s (bands at 320 k-points) on 16 vCPUs (Intel Xeon), summing to 54 s.", "BoltzTraP2, band interpolation and Boltzmann transport (8 atoms, 3 bands, 604 irreducible k-points): 11 s on 4 vCPUs (AMD EPYC).", "Together these used 16 vCPU-minutes."]}}